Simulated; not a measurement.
{"formula": "CaCu3Zn2", "space_group": "P6/mmm", "property": "electric field gradients and quadrupole couplings", "method": {"name": "r²SCAN", "program": "dft", "known_error": "In our tests on 74 crystals, 83 quadrupole couplings of various elements lay typically 10% from the measured ones, and within 25% four times in five, though small ones can be far off."}, "notes": ["The gradients are for atoms at rest. Vzz is the tensor's principal value of largest size. A coupling is the size of eQVzz/h, for the isotope's tabulated quadrupole moment Q (Stone, IAEA, INDC(NDS)-0833, 2021)."], "caution": "Some of these results are doubtful; see the notes after them.", "values": {"sites": {"Ca": {"Vzz_1e21_V_per_m2": 1.87, "asymmetry": 0.0, "isotope": "43Ca", "quadrupole_coupling_size_MHz": 1.85, "highest_NQR_line_MHz": 0.395}, "Cu": {"Vzz_1e21_V_per_m2": 3.87, "asymmetry": 0.47, "Vzz_axis": "at right angles to c", "isotope": "63Cu", "quadrupole_coupling_size_MHz": 20.6, "highest_NQR_line_MHz": 10.7}, "Zn": {"Vzz_1e21_V_per_m2": -4.32, "asymmetry": 0.0, "isotope": "67Zn", "quadrupole_coupling_size_MHz": 12.7, "highest_NQR_line_MHz": 3.82}}}, "structure": {"cell": {"a": 5.181, "c": 4.029}, "sites": [["Ca", "1a", 0, 0, 0], ["Cu", "3g", 0.5, 0, 0.5], ["Zn", "2c", "1/3", "2/3", 0]], "relaxed_in": "r²SCAN", "starting_structure": "a calculated one from the Alexandria database"}, "ground_state": {"method": "r²SCAN", "program": "dft", "energy_above_hull_meV_per_atom": 0, "magnetic_order": "none"}, "notes_on_the_results": {"notes": ["By Löwdin's projections, Cu's d orbitals hold 9.80 electrons, and dxy + dx²−y² − (dxz + dyz)/2 − dz² is −0.02, with z along the axis of Vzz. These counts move charge from anions to cations, so they compare only between sites with like neighbours, and to about 0.03 electron. A positive imbalance makes Vzz more positive, but uneven p orbitals, which aren't counted, often outweigh it.", "At Ca and Zn, a coarser mesh of k-points may change the gradient by up to a quarter, or by 0.04 × 10²¹ V/m² where it is small."]}, "run_times": {"this_property": ["r²SCAN single point with electric field gradients, 2 runs (6 atoms): 18 s (2,304 k-points) and 37 s (5,120 k-points) on 4 vCPUs (AMD EPYC).", "r²SCAN single point (6 atoms, 1,200 k-points): 19 s on 4 vCPUs (AMD EPYC).", "Together these used 4.9 vCPU-minutes."]}}